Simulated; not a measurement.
{"step": "O3* → O2* + O*", "covered_by": "hfac*, 2 in the cell, or 1.3 a nm²", "abbreviations": {"hfac": "hexafluoroacetylacetonate, C5HO2F6"}, "face": "Rh(111)", "about": "Part of a network of reactions for the thermal atomic layer deposition of Rh on itself. The slab was cut from the crystal at rev-vdW-DF2's lattice (a = 3.811 Å), and is 6.6 Å thick, with its lowest 50% of atoms held. In rev-vdW-DF2's tests of this slab with Cl, CO and an adatom, a finer k-mesh than the energies' moved an energy of adsorption by up to 0.01 eV (0.6%), a wider cell (where the site was the same) by 0.04 eV (2.1%), and more held layers by 0.06 eV (3.0%), where the percentages are of those energies' mean size. The clean slab has no moment in rev-vdW-DF2, but r²SCAN+rVV10 has a magnetic state that is 3 meV an atom lower, which isn't used.", "method": "Plane-wave PAW DFT in our DFT code. rev-vdW-DF2 made the structures and vibrations, from starts that learned potentials proposed, and r²SCAN+rVV10, optB88-vdW and RPBE are single points on those structures. optB88-vdW is close kin to rev-vdW-DF2, so their agreement shows little. RPBE has no dispersion, so it binds large fragments too weakly, to the slab and to each other. A star marks what is adsorbed. Energies are electronic, with no zero-point energy unless they say so. PET-MAD ran with D3 dispersion. The slab is Rh100, with its lowest 50 atoms held, in a cell of 1.57 nm² by 25 Å, with a dipole correction. Its k-mesh is 2×2 shifted for structures and 3×3 for energies, which are extrapolated from a Gaussian smearing of 0.2 eV. Each energy had a search for lower electronic states. rev-vdW-DF2's also tested for a magnet, and the other methods have spin only where it found one. In a bond or a structure the slab's atoms are marked (s) and the layer's (l), and z is from the slab's highest atom under the layer alone. Atoms count as bonded within 1.22 times the sum of their covalent radii plus 0.1 Å, and hollows of different stacking aren't told apart. Wavenumbers are with the slab held still, so by the reduced mass the stretch of a bond to one of its atoms is too low, by up to about half where that atom is much the lighter. The layer is held still too, so the stretch of a heavy atom's bond to one of its light atoms can be several times too low. The layer's copies are spectators, and whatever the equation names is added to them. Every structure has that same count, which stay whole on the slab but are arranged anew, and its energy is taken against the layer alone, as its own search arranged it, which needn't be the lowest way. What is added can squeeze the spectators into the rest of a small cell, which can cost more than on a wide face at this coverage. Only a metal atom that is added, bare or in a complex, may bond to spectators, and not if one of its ligands is their like. Any other bond to one counts as another species, and so as another step. Whether such a layer would form, or last at a process's temperature, isn't tested here. Each reactant and product is at its lowest found, in a cell of its own with the whole layer. But O3* was sought by landing the free molecule, so a lower form may lie behind a barrier. A path may pass through such a form, and the values still count from the given one.", "the_layer_alone_in_rev-vdW-DF2": {"copies_by_their_bonds": {"C to 1 Rh (×3); O to 1 Rh; O to 2 Rh": 2}}, "search": "The learned potential PET-MAD began 18 scans and 40 guesses with the bonds half made, tried tops in 80 further arrangements of the spectators, and refined the lowest. DFT tried 3 of its lowest paths, and a lower one may exist. Moves between sites, of the spectators too, are taken to be faster than the step.", "known_errors": ["Against 15 barriers of small molecules on Ru, Rh, Ir and NiAl, derived from measurements (three are those of functionals that match molecular beams, one of them RPBE), the mean absolute error was 0.41 eV (46% of the mean size) in rev-vdW-DF2, 0.50 (55%) in r²SCAN+rVV10, 0.35 (39%) in optB88-vdW and 0.16 (18%) in RPBE. On average rev-vdW-DF2 put the 7 from the gas 0.56 eV (77%) too low, the 5 splittings on the surface 0.29 eV (31%) too low and the 3 recombinations 0.28 eV (22%) too high. In rev-vdW-DF2, 29 differences between them of over 0.2 eV (0.87 on average) were 58% off, and 86% had the right sign. So rev-vdW-DF2 missed our pass mark (0.2 eV and 25%, with differences under 50% off and 85% right in sign). RPBE met it. Trends between faces are barely tested. No measured case had a halogen, a precursor or a large ligand, or was on Mo or a silicide.", "That check is of clean faces. Among spectators only two values were checked, water's binding among O on Ru and CO's barrier to burning among O on Rh (with 0.44 of a layer, against the measured 0.5), and the mean absolute error was 0.18 eV (20% of the mean size) in rev-vdW-DF2, 0.33 (37%) in r²SCAN+rVV10, 0.18 (21%) in optB88-vdW and 0.27 (30%) in RPBE. These are too few for a pass.", "A lower arrangement may exist. A fragment that is no step's reactant has seldom had such a start.", "Of 161 random states and tops on covered faces, a search twice as long from another seed found one lower by over 0.1 eV for 29 (18%), by 1.12 eV at most, and only a higher one for 25. It found one for 1 of the 2 that had none.", "In 14 random cases with no spin in the narrower cells, VASP's r²SCAN+rVV10 gave the saddles' heights over their two ends within 0.008 eV of this program's on average (1.0% of their mean size), and 0.04 eV at worst."], "outcome": "On the lowest proposed path DFT found no saddle, and its start relaxed straight to the products. The top is no stationary point: DFT relaxed it with its reacting coordinates held where PET-MAD's path was highest, and with springs on any other bond within the adsorbate that was about to part.", "top_above_the_free_molecule_eV": {"covered": {"rev-vdW-DF2": -2.78, "r²SCAN+rVV10": -3.21, "optB88-vdW": -2.9, "RPBE": -1.7, "range": "1.51 eV, 57% of their mean size (0.43 eV without RPBE)", "signs": "agree"}}, "top_above_the_products_eV": {"covered": {"rev-vdW-DF2": 2.4, "r²SCAN+rVV10": 2.57, "optB88-vdW": 2.4, "RPBE": 2.29, "range": "0.28 eV, 12% of their mean size (0.17 eV without RPBE)"}}, "entrance": "PET-MAD pressed the molecule through the layer onto the slab and lifted it off in several ways, and DFT relaxed only the highest point of the lowest one or two, with the height of its centre held and springs that keep its bonds from stretching far, which can raise it. A point whose layer then moved by over 0.8 Å is passed over, so the easiest way in may be lower. It lay 4.9 Å from the slab, and at -0.09 eV against the free molecule in rev-vdW-DF2. So no clear barrier over the gas was seen, but the potential may hide one further in. The layer moved by up to 0.3 Å in that relaxation, so a point further in may lie higher.", "rates": {"about": "By transition-state theory, at kT/h over the highest in free energy of the top and the two sides, with no tunnelling, diffusion or count of equivalent paths. Where two fragments meet, a constant is per site, and is to be multiplied by both coverages. The adsorbate's atoms vibrate harmonically on a rigid slab, with imaginary modes and those under 50 cm⁻¹ raised to that, which understates the entropy of what is loosely bound. They leave out the layer's own vibrations and the entropy of its arrangements. The reactants apart have no energy here, so no rise to them is counted.", "°C": [200, 300, 400], "backward": {"rev-vdW-DF2_zero_point_change_to_the_top_eV": -0.03, "rev-vdW-DF2_prefactor_over_the_top_at_300_°C_per_s": "1.6e+13", "log10_rate_constant_per_s": {"rev-vdW-DF2": [-12.2, -7.7, -4.6], "r²SCAN+rVV10": [-13.9, -9.1, -5.8], "optB88-vdW": [-12.1, -7.7, -4.5], "RPBE": [-11.0, -6.7, -3.7], "range": [2.9, 2.4, 2.1], "range_without_RPBE": [1.8, 1.4, 1.3]}}}, "in_rev-vdW-DF2": {"apart": {"O*": "O to 3 Rh", "O2*": "O to 1 Rh; O to 2 Rh"}, "along_the_path": {"top": {"eV_against_the_top_on_the_structures_mesh": 0.0, "parting_O2–O3_Å": 1.56, "bonded": "O to 1 Rh (×3)"}, "after": {"eV_against_the_top_on_the_structures_mesh": -2.17, "parting_O2–O3_Å": 3.33, "bonded": "O to 1 Rh (×2); O to 3 Rh"}}, "at_the_top": {"bonds_to_the_slab_Å": {"O1–Rh(s)": [2.02], "O2–Rh(s)": [2.18], "O3–Rh(s)": [1.95]}, "own_bonds_Å": {"O1–O2": 1.39, "O2–O3": 1.56}, "bader_charge_e": -0.83, "bader_charges_e": {"O1": -0.33, "O2": -0.08, "O3": -0.42}, "work_function_eV": {"the_layer_alone": 5.93, "with_it": 6.04}, "wavenumbers_cm-1": "313i 101 142 184 324 437 488 526 752", "to_the_nearest_spectators_Å": ["O1–F(l) 2.96", "O2–O(l) 3.61"], "structure_Å": "O1 0.00 0.00 1.75; O2 -1.33 0.37 1.77; O3 -1.43 1.92 1.58; Rh(s) 0.61 -0.11 -0.17; Rh(s) -2.04 -0.11 -0.23; Rh(s) -0.71 2.31 -0.20; F(l) 1.72 -2.28 2.51; O(l) -4.84 -0.49 1.79"}}, "notes": ["O3* has no energy on this layer, as no state was found in which both stay whole, with no bond between them that would count as another species.", "On the clean face's lowest proposed path DFT found no saddle, as it only falls towards the products, so there is no top to compare.", "Some of the clean face's values are from a cell of another width."], "doubts": ["Some of these results are doubtful; see the notes after them."], "notes_on_the_results": {"doubts": ["In rev-vdW-DF2 1 of 3 starts of O2* on the clean face didn't stay as they were. The lowest of those became 2 O*, 2.59 eV below the given state, which may be short-lived."]}, "run_times": ["a search for a fragment's layers with the learned potential PET-MAD (184 atoms): 4,902 s on 16 vCPUs (AMD EPYC).", "anneals by molecular dynamics, and relaxations with a learned potential, and not DFT (128 atoms): 99 s on one shared H100.", "relaxations with a learned potential, and not DFT (128 atoms): 2 s on one shared H100.", "rev-vdW-DF2 relaxation of a slab in our DFT code, 5 runs (128 atoms): 282 to 428 s each on 16 vCPUs (AMD EPYC, Intel Xeon).", "rev-vdW-DF2 single point on a slab in our DFT code, with a search for lower electronic states, 4 runs (128 to 131 atoms): 104 to 2,424 s each on 16 vCPUs (AMD EPYC, Intel Xeon).", "a search for a fragment's poses with the learned potential PET-MAD (103 atoms): 1,157 s on 16 vCPUs (AMD EPYC).", "a search for a step's saddles with the learned potential PET-MAD, 2 runs (103 to 131 atoms): 1,159 to 1,734 s each on 16 vCPUs (AMD EPYC).", "a search for a fragment's poses among spectators with the learned potential PET-MAD (131 atoms): 1,198 s on 16 vCPUs (Intel Xeon).", "rev-vdW-DF2 search for a saddle and its ends in our DFT code, with the learned potential PET-MAD choosing the steps (131 atoms): 10,022 s on 16 vCPUs (Intel Xeon).", "r²SCAN+rVV10 single point on a slab in our DFT code, with a search for lower electronic states, 2 runs (128 to 131 atoms): 399 to 762 s each on 16 vCPUs (AMD EPYC, Intel Xeon).", "optB88-vdW single point on a slab in our DFT code, with a search for lower electronic states, 2 runs (128 to 131 atoms): 177 to 548 s each on 16 vCPUs (Intel Xeon).", "RPBE single point on a slab in our DFT code, with a search for lower electronic states, 2 runs (128 to 131 atoms): 91 to 97 s each on 16 vCPUs (AMD EPYC).", "rev-vdW-DF2 force constants of an adsorbate by finite differences in our DFT code (131 atoms): 2,060 s on 16 vCPUs (Intel Xeon)."]}